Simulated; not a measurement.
{"material": "amorphous B₀.₈Ge₀.₂O₁.₆ on 4H-SiC", "family": "amorphous insulators on GaN and silicon carbide", "design": {"channel": "4H-SiC", "host": "B", "guest": "Ge", "share": 0.2, "nitrogen": 0}, "what": "one cell of amorphous B₀.₈Ge₀.₂O₁.₆", "formula": "B40Ge10O80", "method": "Quenched from the melt with the learned potential PET-MAD, which also gave the vibrations, and relaxed with its cell in r²SCAN (our DFT code). The gap with vibrations is from one snapshot, so its difference from the gap at rest is noisy. A gap is at Γ. It passes over one filled level for every 20 anions, and up to as many empty ones that are spread over fewer than ten atoms. The optical permittivity is from r²SCAN in VASP.", "check_against_measurements": {"summary": "Barriers for holes were compared with 18 photoemission values from three groups, mostly of simple oxides on GaN. A change of insulator within one group's values was 0.63 eV off, against 1.03 eV for predicting no change, but among the metal oxides alone it was hardly better than predicting no change. Barriers for electrons failed the same check (1.6 eV off, no better than no change), and oxynitrides, the interface's own dipole and the other properties are unchecked.", "properties": {"barrier for holes": {"bar": "missed, with an error in a change of 0.63 eV, where 0.5 was allowed and predicting no change gives 1.03", "least_change_taken_as_resolved": "0.65 eV"}}, "failed": {"barrier for electrons": "an error in a change of 1.63 eV, against a bar of 0.50 and 1.60 for predicting no change"}}, "known_limit": "Against 12 measured cases on GaN and SiC, ten of this method's conduction edges were within about 0.8 eV, as often high as low. MgO's was about 3 eV too low, and that of an oxide of Al and Ti 1.5 eV too high. So a change in the barrier for electrons between insulators was no better than predicting none.", "caveats": ["By our own rule, a cell is partly crystallised if its cations' strongest Bragg peak is over half a perfect crystal's. Glassy ones have 0.15 to 0.4 of it, and some lie between.", "The hybrid's gaps of these glasses can miss those of real films by about 2 eV either way. Silica's is 9.9 eV against a measured 8.9 (Afanas'ev and Stesmans, 2000), and MgO's barriers on GaN are 2.3 eV for holes and 0.1 for electrons, against a measured 1.2 and 2.8 (Supardan and colleagues, 2019)."], "quench_ps": 13.8, "partly_crystallised": false, "density_g_cm3": 2.068, "optical_permittivity_zz": 2.036, "gap_ev": {"r2scan": 5.482, "hse06": 6.712, "dielectric_dependent_pbe0": 9.484, "dielectric_dependent_pbe0_with_vibrations": 9.01}, "cations": {"B": {"anions_around": 3.025, "median_bond_angstrom": 1.368}, "Ge": {"anions_around": 4.3, "median_bond_angstrom": 1.754}}, "largest_force_left_ev_angstrom": 0.036, "structure_from_learned_potential": {"lattice_angstrom": [[12.405, 0.0, 0.0], [0.0, 12.405, 0.0], [0.0, 0.0, 12.405]], "sites_fractional": [["B", 0.5048, 0.8805, 0.3106], ["B", 0.864, 0.5847, 0.4582], ["B", 0.4945, 0.8313, 0.7021], ["O", 0.4049, 0.6534, 0.4848], ["O", 0.1017, 0.9113, 0.0508], ["B", 0.8806, 0.2155, 0.3109], ["B", 0.0286, 0.6752, 0.7675], ["B", 0.2337, 0.423, 0.1082], ["O", 0.5716, 0.9942, 0.0333], ["O", 0.5396, 0.8031, 0.7989], ["O", 0.304, 0.6554, 0.7062], ["B", 0.6665, 0.8469, 0.6071], ["O", 0.4317, 0.86, 0.9467], ["O", 0.4, 0.6823, 0.1252], ["O", 0.4695, 0.1799, 0.8434], ["O", 0.3427, 0.7042, 0.3097], ["O", 0.5392, 0.1537, 0.6678], ["B", 0.676, 0.9916, 0.2794], ["B", 0.5383, 0.1288, 0.7748], ["O", 0.9303, 0.65, 0.3934], ["B", 0.3766, 0.3488, 0.5253], ["O", 0.3585, 0.4411, 0.5856], ["O", 0.2172, 0.792, 0.6054], ["O", 0.7194, 0.3571, 0.8362], ["O", 0.7834, 0.9705, 0.2632], ["B", 0.6177, 0.392, 0.5168], ["O", 0.5967, 0.312, 0.306], ["O", 0.4308, 0.9018, 0.3892], ["O", 0.6465, 0.6193, 0.1164], ["Ge", 0.7906, 0.2758, 0.9238], ["O", 0.2946, 0.3536, 0.1699], ["O", 0.7795, 0.7726, 0.8302], ["O", 0.8876, 0.5006, 0.523], ["B", 0.3855, 0.164, 0.9137], ["O", 0.7255, 0.4082, 0.4948], ["O", 0.8648, 0.9428, 0.6754], ["B", 0.017, 0.9507, 0.4759], ["O", 0.3156, 0.2493, 0.921], ["O", 0.3798, 0.346, 0.4144], ["B", 0.8429, 0.8792, 0.2829], ["B", 0.4093, 0.7295, 0.224], ["O", 0.5487, 0.5381, 0.9985], ["Ge", 0.4515, 0.5461, 0.565], ["B", 0.5579, 0.3954, 0.2422], ["O", 0.0517, 0.0337, 0.1938], ["O", 0.5888, 0.2917, 0.5519], ["O", 0.907, 0.9516, 0.4876], ["B", 0.8793, 0.2961, 0.12], ["B", 0.0347, 0.9852, 0.0857], ["B", 0.5875, 0.6437, 0.0216], ["O", 0.8235, 0.2575, 0.2152], ["B", 0.0532, 0.4809, 0.7942], ["O", 0.3869, 0.8289, 0.6804], ["B", 0.1923, 0.8777, 0.5405], ["O", 0.7308, 0.9096, 0.5418], ["B", 0.7172, 0.7195, 0.7571], ["O", 0.6392, 0.0961, 0.2567], ["O", 0.9506, 0.9139, 0.8831], ["B", 0.8058, 0.4365, 0.563], ["O", 0.5769, 0.7365, 0.9709], ["O", 0.8221, 0.3469, 0.0435], ["O", 0.4014, 0.2559, 0.5804], ["O", 0.7637, 0.6342, 0.4387], ["Ge", 0.2794, 0.6441, 0.0634], ["O", 0.4911, 0.8009, 0.2351], ["B", 0.8889, 0.972, 0.953], ["O", 0.9113, 0.2267, 0.8706], ["B", 0.3577, 0.6283, 0.3872], ["B", 0.8351, 0.9323, 0.5701], ["O", 0.7124, 0.7575, 0.6529], ["B", 0.6033, 0.5182, 0.0943], ["B", 0.2777, 0.2544, 0.216], ["O", 0.8009, 0.2002, 0.3863], ["O", 0.2348, 0.5301, 0.1316], ["O", 0.6278, 0.454, 0.7055], ["O", 0.4353, 0.0085, 0.1849], ["O", 0.1725, 0.3857, 0.0247], ["O", 0.6128, 0.4255, 0.1527], ["O", 0.9916, 0.3926, 0.8185], ["O", 0.3266, 0.5234, 0.3706], ["B", 0.199, 0.8567, 0.0695], ["O", 0.9514, 0.8851, 0.2608], ["O", 0.1818, 0.2364, 0.2693], ["O", 0.4677, 0.4476, 0.2727], ["O", 0.9834, 0.1936, 0.3119], ["O", 0.9396, 0.0175, 0.0419], ["Ge", 0.6941, 0.2163, 0.293], ["B", 0.5071, 0.2349, 0.6021], ["O", 0.9853, 0.2775, 0.1165], ["O", 0.358, 0.1808, 0.2077], ["Ge", 0.6596, 0.0505, 0.9433], ["B", 0.3909, 0.4369, 0.3518], ["B", 0.8295, 0.6999, 0.3749], ["O", 0.164, 0.4839, 0.8019], ["O", 0.7977, 0.7862, 0.318], ["O", 0.9688, 0.7513, 0.7171], ["Ge", 0.8872, 0.8481, 0.7766], ["Ge", 0.0741, 0.1898, 0.193], ["O", 0.1197, 0.7038, 0.8236], ["O", 0.2909, 0.9078, 0.089], ["O", 0.5604, 0.8691, 0.6214], ["O", 0.0572, 0.9915, 0.3799], ["O", 0.3104, 0.6142, 0.9285], ["O", 0.1837, 0.7462, 0.0702], ["O", 0.3133, 0.0411, 0.3307], ["O", 0.996, 0.5696, 0.7611], ["O", 0.6144, 0.056, 0.8087], ["B", 0.7228, 0.4037, 0.7379], ["B", 0.3352, 0.9545, 0.396], ["O", 0.551, 0.476, 0.4907], ["O", 0.7812, 0.9789, 0.9372], ["Ge", 0.186, 0.2538, 0.9727], ["O", 0.0999, 0.2397, 0.8629], ["O", 0.8083, 0.4033, 0.669], ["B", 0.0177, 0.9699, 0.2825], ["O", 0.7028, 0.1817, 0.979], ["B", 0.6069, 0.5611, 0.7211], ["B", 0.3043, 0.7594, 0.6636], ["B", 0.0026, 0.288, 0.8507], ["B", 0.3675, 0.0746, 0.2399], ["O", 0.518, 0.6061, 0.6737], ["O", 0.0854, 0.9096, 0.5495], ["O", 0.6075, 0.9197, 0.3186], ["O", 0.151, 0.1589, 0.072], ["O", 0.6773, 0.6197, 0.7814], ["B", 0.5124, 0.7999, 0.9068], ["O", 0.3656, 0.0739, 0.9706], ["Ge", 0.2269, 0.6116, 0.8163], ["O", 0.2611, 0.9267, 0.4724], ["Ge", 0.4221, 0.9668, 0.0446]]}, "structure_after_r2scan": {"lattice_angstrom": [[12.355, -0.444, 0.372], [-0.444, 12.554, 0.547], [0.372, 0.547, 12.68]], "sites_fractional": [["B", 0.4462, 0.9155, 0.2573], ["B", 0.8564, 0.6265, 0.4855], ["B", 0.4832, 0.843, 0.6977], ["O", 0.4548, 0.6386, 0.48], ["O", 0.0807, 0.8838, 0.0575], ["B", 0.8808, 0.1851, 0.302], ["B", 0.0252, 0.6801, 0.7919], ["B", 0.235, 0.4163, 0.0891], ["O", 0.5599, 0.9778, 0.0428], ["O", 0.5125, 0.7997, 0.7931], ["O", 0.3064, 0.6649, 0.7056], ["B", 0.6669, 0.8673, 0.6143], ["O", 0.4143, 0.8627, 0.9392], ["O", 0.3875, 0.6601, 0.1311], ["O", 0.4859, 0.1722, 0.837], ["O", 0.4423, 0.6973, 0.3023], ["O", 0.5539, 0.1342, 0.6688], ["B", 0.633, 0.0035, 0.2818], ["B", 0.5512, 0.1158, 0.7763], ["O", 0.9059, 0.7246, 0.4388], ["B", 0.3985, 0.3361, 0.53], ["O", 0.3787, 0.4228, 0.5868], ["O", 0.2119, 0.7893, 0.6037], ["O", 0.731, 0.3587, 0.8478], ["O", 0.7435, 0.9909, 0.2802], ["B", 0.6502, 0.3857, 0.5224], ["O", 0.6353, 0.3309, 0.3053], ["O", 0.371, 0.8893, 0.3471], ["O", 0.6363, 0.6208, 0.0935], ["Ge", 0.7956, 0.2675, 0.9263], ["O", 0.2982, 0.3591, 0.1554], ["O", 0.758, 0.7857, 0.827], ["O", 0.896, 0.5458, 0.5437], ["B", 0.3964, 0.1566, 0.9077], ["O", 0.7599, 0.4158, 0.5066], ["O", 0.8845, 0.9457, 0.6741], ["B", 0.0207, 0.9395, 0.4676], ["O", 0.3252, 0.2363, 0.8965], ["O", 0.3944, 0.3383, 0.4215], ["B", 0.7997, 0.9038, 0.3046], ["B", 0.4199, 0.7299, 0.2016], ["O", 0.536, 0.5342, 0.9916], ["Ge", 0.4802, 0.5281, 0.5654], ["B", 0.5799, 0.3952, 0.2354], ["O", 0.0541, 0.0129, 0.1828], ["O", 0.6219, 0.281, 0.5559], ["O", 0.9174, 0.9682, 0.486], ["B", 0.8861, 0.2752, 0.1126], ["B", 0.0271, 0.9659, 0.0848], ["B", 0.5697, 0.6416, 0.0084], ["O", 0.8278, 0.2307, 0.2092], ["B", 0.0493, 0.487, 0.8172], ["O", 0.3795, 0.8455, 0.6672], ["B", 0.1873, 0.8779, 0.5423], ["O", 0.74, 0.9387, 0.5566], ["B", 0.7055, 0.7277, 0.7563], ["O", 0.6059, 0.1109, 0.2797], ["O", 0.941, 0.9171, 0.8851], ["B", 0.8269, 0.4559, 0.5762], ["O", 0.5469, 0.7355, 0.9643], ["O", 0.8298, 0.3285, 0.041], ["O", 0.4288, 0.2443, 0.5835], ["O", 0.7489, 0.6374, 0.4575], ["Ge", 0.2731, 0.6411, 0.0592], ["O", 0.4349, 0.8382, 0.1742], ["B", 0.882, 0.9652, 0.9591], ["O", 0.9135, 0.2156, 0.8744], ["B", 0.4203, 0.6197, 0.3819], ["B", 0.848, 0.9489, 0.575], ["O", 0.701, 0.7706, 0.6535], ["B", 0.5994, 0.5161, 0.0778], ["B", 0.2821, 0.2558, 0.1989], ["O", 0.8032, 0.1847, 0.3842], ["O", 0.2119, 0.5178, 0.1096], ["O", 0.6482, 0.4554, 0.7147], ["O", 0.4166, 0.0142, 0.1921], ["O", 0.1919, 0.3734, 0.0046], ["O", 0.6214, 0.4242, 0.1347], ["O", 0.9898, 0.3912, 0.8399], ["O", 0.3664, 0.5213, 0.3725], ["B", 0.1838, 0.8462, 0.0713], ["O", 0.9068, 0.9076, 0.271], ["O", 0.1809, 0.2185, 0.2439], ["O", 0.4876, 0.4359, 0.2688], ["O", 0.9792, 0.1529, 0.2944], ["O", 0.9369, 0.0026, 0.0429], ["Ge", 0.6973, 0.2147, 0.3002], ["B", 0.5313, 0.2207, 0.6037], ["O", 0.9919, 0.26, 0.1031], ["O", 0.368, 0.1939, 0.1962], ["Ge", 0.6559, 0.039, 0.9507], ["B", 0.4147, 0.4301, 0.3547], ["B", 0.7977, 0.734, 0.4105], ["O", 0.1607, 0.496, 0.8143], ["O", 0.7502, 0.8123, 0.3568], ["O", 0.9615, 0.752, 0.7468], ["Ge", 0.8837, 0.8531, 0.7837], ["Ge", 0.0756, 0.1686, 0.1731], ["O", 0.1232, 0.7122, 0.8293], ["O", 0.2676, 0.9151, 0.0829], ["O", 0.5618, 0.8893, 0.6248], ["O", 0.0638, 0.9564, 0.3639], ["O", 0.3115, 0.6322, 0.9252], ["O", 0.1802, 0.736, 0.0756], ["O", 0.3384, 0.0727, 0.35], ["O", 0.9897, 0.5735, 0.797], ["O", 0.6203, 0.0443, 0.8179], ["B", 0.7396, 0.4085, 0.749], ["B", 0.3241, 0.9676, 0.3949], ["O", 0.5795, 0.461, 0.4973], ["O", 0.7738, 0.9706, 0.954], ["Ge", 0.1971, 0.2477, 0.954], ["O", 0.1056, 0.2449, 0.8545], ["O", 0.8278, 0.4122, 0.6793], ["B", 0.0039, 0.96, 0.2792], ["O", 0.6979, 0.169, 0.98], ["B", 0.614, 0.5547, 0.7264], ["B", 0.3004, 0.7674, 0.6581], ["B", 0.0066, 0.2848, 0.8563], ["B", 0.3735, 0.0939, 0.2461], ["O", 0.5247, 0.585, 0.6767], ["O", 0.0786, 0.8947, 0.5439], ["O", 0.5576, 0.9242, 0.2847], ["O", 0.1524, 0.1466, 0.0534], ["O", 0.6719, 0.6228, 0.7844], ["B", 0.487, 0.799, 0.9001], ["O", 0.3761, 0.0739, 0.9811], ["Ge", 0.2267, 0.6234, 0.8208], ["O", 0.2602, 0.9488, 0.4861], ["Ge", 0.4108, 0.9505, 0.0455]]}, "run_times": ["r²SCAN and HSE06 on the channel's crystal in our DFT code (8 atoms): 8 s on 16 vCPUs (Intel Xeon).", "melt, quench and vibrations of the glass with PET-MAD, 6 runs (130 atoms): 2,185 to 4,788 s each on 4 vCPUs (AMD EPYC, Intel Xeon).", "r²SCAN relaxation of the glass in our DFT code, 6 runs (130 atoms): 280 to 979 s each on 16 vCPUs (AMD EPYC, Intel Xeon).", "levels of the glass in our DFT code, once with HSE06 and twice with dielectric-dependent PBE0, 6 runs (130 atoms): 328 to 1,250 s each on 16 vCPUs (AMD EPYC, Intel Xeon).", "melt and quench of the insulator on the channel with PET-MAD, 10 runs (297 atoms): 1,166 to 2,501 s each on 16 vCPUs (AMD EPYC, Intel Xeon).", "r²SCAN relaxation of the stack in our DFT code, 10 runs (393 atoms): 218 to 578 s each on 16 vCPUs (AMD EPYC, Intel Xeon)."]}